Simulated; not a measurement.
{"formula": "BiSnSbO6", "space_group": "P-31c", "property": "point defect", "of": {"defect": "Sb on Sn's site"}, "method": {"name": "r²SCAN supercell at one k-point, searched from several starting structures in PBEsol, corrected for its size, and set against HSE06's band edges", "program": "VASP 6.6.1, with our DFT code for the band edges and the permittivity, and pydefect 0.10.1 for the correction"}, "notes": ["Charges from +1 to −1 were calculated, in a supercell of 72 atoms whose images lie 9.9 Å apart. There, at one mean-value k-point, away from Γ, VASP relaxed eleven defect structures with PBEsol, and then, with r²SCAN, the best at each charge that the defect held. A relaxation stops, often at its first step in the second functional, once it is predicted to gain under 4 meV more in the first or 8 meV in the second, and that gain is counted. One that runs out of steps may have up to 50 meV left. The size correction (after Kumagai and Oba) uses a static permittivity of 23 to 24 by axis.", "Only the nearest neighbours are listed, so longer bonds may be left out. In such a compound of Bi, HSE06's gap may be too wide as well as too narrow, and the levels' depths err with it. The edges' error also passes into the formation energies of charged states, and of those with a shallow or localised carrier.", "The remaining notes are on the crystal's structure and ground state.", "With spin–orbit coupling a gap in r²SCAN is usually too narrow, so it needn't be nearer the real one than the gap without."], "caution": "Some of these results are doubtful; see the notes after them.", "values": {"host_band_gap_eV": 3.44, "stable_charges": null, "transition_levels": [{"charges": "+1/0", "above_valence_band_eV": null, "below_conduction_band_eV": null}, {"charges": "0/-1", "above_valence_band_eV": null, "below_conduction_band_eV": null}], "formation_energy_with_fermi_level_at_valence_band_top_eV": {"+1": -2.21, "0": null, "-1": 3.79}, "formation_energy_with_fermi_level_in_mid_gap_eV": -0.49, "growth_for_these_energies": {"favours_the_defect": "most", "chemical_potentials_from_elements_at_0_K_eV": {"Sb": -2.34, "Sn": -3.41}, "in_equilibrium_with": ["the phases into which the crystal would decompose, in its place", "solid SnO₂ from the Materials Project", "solid BiSbO₄ from the Materials Project", "solid BiSb₃O₈ from our own calculations"]}, "opposite_growth": {"chemical_potentials_from_elements_at_0_K_eV": {"Sb": -2.97, "Sn": -3.41}, "in_equilibrium_with": ["the phases into which the crystal would decompose, in its place", "O₂ gas at 1000 K and 1 bar", "solid BiSbO₄ from the Materials Project", "solid Bi₂Sn₂O₇ from OQMD"], "adds_to_formation_energy_eV": 0.63}, "unpaired_electrons": {"+1": 0, "0": 1, "-1": 0}}, "structure": {"cell": {"a": 5.359, "c": 9.925}, "sites": [["Bi", "2b", 0, 0, 0], ["Sn", "2c", "1/3", "2/3", 0.25], ["Sb", "2d", "2/3", "1/3", 0.25], ["O", "12i", 0.0104, 0.3699, 0.6395]], "relaxed_in": "r²SCAN", "starting_structure": "a calculated one from the Alexandria database"}, "ground_state": {"method": "r²SCAN", "program": "our DFT code", "energy_above_hull_meV_per_atom": 29, "magnetic_order": "none"}, "notes_on_the_results": {"notes": ["Aligned by the mean electrostatic potential, HSE06's valence-band top lies 0.48 eV below r²SCAN's, and its conduction-band bottom 0.21 eV above r²SCAN's, whose gap is 2.75 eV with the supercell's settings. These values leave out spin–orbit coupling, which narrows the ground state's gap by 0.38 eV. Unless it is said below, a deep level stays put while those edges move, so its depth changes by that edge's shift.", "At a charge of +1, it has 6 O at 2.01 Å, where Sn had 6 O at 2.07 Å. At a charge of −1, it has 6 O at 2.16 to 2.33 Å, where Sn had 6 O at 2.07 Å, and lies 0.3 Å off the site. At a charge of 0 the defect has the localised electron. 30% of its orbital is on one Sb, with 53% in all on six O nearby. The Sb's 6 bonds to O, of 2.01 Å, lengthen by 0.11 Å.", "These energies put the crystal 29 meV per atom above its competing phases of other formulas, which is within the functional's error, so it is taken as level with them, which narrows the chemical potentials' range or fixes them.", "The following capture's numbers are only for information, and aren't settled, since the energy of one of its two charges isn't. At a charge of 0 the defect can capture a hole from the valence-band top, which frees 2.96 eV. The atoms then move, by 1.7 amu^½ Å in mass-weighted distance, and give 1.26 eV to phonons, so the emission peaks at 1.70 eV. Of that relaxation, 0.33 eV is the correction for the cell's size, mostly for the ions' polarisation beyond it. The motion and its forces are only those within the cell. By the forces that set off that motion, the phonons' mean energy is 66 meV, and so the Huang–Rhys factor is 19. That makes the band 0.68 eV wide at half its height in the cold, and 0.73 eV at 300 K. The two states' parabolas cross 0.58 eV up, which is the classical barrier to capture without light. Any error in HSE06's gap passes into these energies.", "At a charge of 0 the electron is loosely trapped. In our tests such ones came out up to 1.1 eV deeper than in HSE06, so that charge's energy and levels aren't settled.", "These numbers aren't settled, and are only for information. The charges that came out stable are +1, 0 and −1. With the Fermi level at the valence-band top, the formation energy came out at 0.75 eV at a charge of 0. A localised carrier's energy is from an orbital of the distorted cell without it, and moves with its band edge from r²SCAN to HSE06. Counted from the valence-band top, the runs put the level (+1/0) at 2.96 eV and the level (0/−1) at 3.04 eV.", "O₂ is taken as no richer than at 1000 K and 1 bar, and all else is at 0 K. With the Fermi level less than 2.21 eV above the valence-band top its energy is below zero, so it would form until it had pushed the Fermi level back.", "The remaining notes are on the crystal's structure and ground state.", "Without spin–orbit coupling, a wide gap in r²SCAN of an oxide of Bi is typically within about 10% of the measured edge of absorption."], "on_the_method": {"known_error": "This sort of defect wasn't checked systematically, but donors' levels deeper than 0.1 eV were 0.4 eV from measured ones on average, and anion vacancies' 0.6 eV; formation energies were 0.5 eV off for Schottky and Frenkel pairs, nearly all in halides, and a like calculation of neutral oxygen vacancies was 0.8 eV off."}}, "run_times": {"this_property": ["Our DFT code, r²SCAN single point (18 atoms, 48 k-points): 13 s on 4 vCPUs (AMD EPYC).", "Our DFT code, HSE06 single point (18 atoms, 48 k-points): 42 s on 16 vCPUs (AMD EPYC).", "Our DFT code, r²SCAN single point with band energies (18 atoms, 75 k-points, bands at 4 k-points): 10 s on 4 vCPUs (AMD EPYC).", "Our DFT code, r²SCAN DFPT Γ-point phonons, permittivity and Born charges with their ground state (18 atoms, 48 k-points, further k-points of its own for the field's response): 47 s on 16 vCPUs (AMD EPYC).", "pydefect, finite-size charge corrections, 16 runs: 2 to 4 s each on 4 vCPUs, summing to 37 s.", "Its runs, timed or not, include those on the perfect crystal, and any on an element, but not those behind its hull of competing phases."]}}